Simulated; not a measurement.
{"formula": "AgSbO3", "space_group": "Fd-3m", "property": "a calculation that gave no result", "of": "the paramagnet's gap, local moments and mass enhancement, from its d electrons' repulsion", "method": {"name": "DFT+DMFT, starting from the crystal as relaxed in r²SCAN", "program": "Quantum ESPRESSO 7.5", "settings": {"double_counting": "following", "bands": "pbesol", "kelvin": 600, "anion_u": true}, "in_general": "Dynamical mean-field theory solves open d shells' density–density repulsion by quantum Monte Carlo, without magnetic order, spin–orbit coupling or correlations between atoms. It starts from DFT, with a fixed U lowering anions' p levels. U is from linear response (±0.5 eV), and J 70% of the atom's. Gaps are mostly within 1 eV of measurement (Fe₂O₃'s is nearly doubled), γ within about threefold. Some Mott insulators stay metallic. This calculation starts from PBEsol's bands. In our tests its gaps on r²SCAN's and PBEsol's bands differed by up to about 0.8 eV, either way. On r²SCAN's its γ was lower in 9 of 10 metals, typically by 15%, and so further below measurement in 8. On r²SCAN's bands over a third of the high-spin oxides of Mn, Fe and Co didn't settle, and so got no values. On PBEsol's, the fluoride MnF₂'s gap is 2 to 4 eV too narrow. Quantum ESPRESSO gives the bands and U. TRIQS gives the orbitals and lattice sums, and w2dynamics the Monte Carlo, which TRIQS repeats. Our own scripts run the loop, fit the self-energy, and derive gaps, masses and γ."}, "notes": ["Its times may leave out other runs that it had begun."], "structure": {"origin_choice": 2, "cell": {"a": 10.285}, "sites": [["Ag", "16c", 0, 0, 0], ["Sb", "16d", 0.5, 0.5, 0.5], ["O", "48f", 0.4257, 0.125, 0.125]], "relaxed_in": "r²SCAN", "starting_structure": "a measured one from the Crystallography Open Database"}, "notes_on_the_results": {"notes": ["In PBEsol without spin, the d shell of Ag has under 0.25 states in the nearest 1.5 eV of the filled bands or of the empty ones. That is this method's cut-off, so it finds no open shell to correlate."]}, "run_times": {"this_calculation": ["Quantum ESPRESSO, PBEsol ground state with its orbital projections (20 atoms): 26 s on 16 vCPUs (AMD EPYC)."]}}